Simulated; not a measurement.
{"conductor": "Mo (bcc)", "grain_boundary": "asymmetric 48.9° boundary (1 -4 0)/(-10 -2 7) (Σ51)", "guest": "O", "series": ["One O atom in each repeat of the asymmetric 48.9° boundary (1 -4 0)/(-10 -2 7) (Σ51) of Mo (bcc)"], "method_of_the_energies": "Plane-wave PAW DFT in our DFT code, at 0 K, without vibrations or spin–orbit coupling. The periodic cell has 257 atoms, and two boundaries about 17 Å apart, which an inversion makes alike. r²SCAN relaxed its atoms (to 0.015 eV/Å, on a coarser mesh, and without the program's test for saddles) and its third vector. The energies are single points on a mesh of 16 k-points in the whole zone, in a single layer along the normal, with a Gaussian smearing of 0.15 eV extrapolated to none, and with the search for lower electronic states on. Those in PBEsol and RPBE are on r²SCAN's structures, scaled evenly to each method's own bulk volume. The plane waves fade out smoothly around 540 eV in r²SCAN, 510 eV in PBEsol and 510 eV in RPBE. The segregation energy is the cost of moving the guest to the boundary from the perfect crystal, so a negative one favours the boundary. In the perfect crystal the guest has the lowest of 3 forms that r²SCAN relaxed, in holes that a learned potential proposed or in an atom's place. That cell is fixed, and has 144 sites and 64 k-points. Any of the host's atoms that are gained or lost count at the bulk's energy. The clean boundary has the same cutoffs and k-points.", "method_of_the_resistance": "Landauer transmission at zero bias between two semi-infinite perfect crystals, from plane-wave PAW DFT in our DFT code, in r²SCAN, PBEsol and LAK (the meta-GGA of Lebeda, Aschebrock and Kümmel), all on one structure. The junction's potential comes from a slab of 364 atoms, with about 15 Å or more of each crystal, k-points that span 38 Å or more, a Gaussian smearing of 0.1 eV and no search for lower electronic states. Each crystal's potential comes from a bulk run of its own. The plane waves fade out smoothly around 540 eV in r²SCAN, 510 eV in PBEsol and 570 eV in LAK. The conductance per area, G, is averaged over the electrons' energies at 300 K, with the atoms at rest, and is summed over 42 inequivalent k-points in r²SCAN, on a fixed mesh of 10×8. With G₁ and G₂ the perfect crystals' ballistic conductances, the specific resistance is 1/G − (1/G₁ + 1/G₂)/2, a formula that takes the arriving electrons' directions to be randomised. 1 fΩ m² is 10⁻¹⁵ Ω m². The junction is one boundary of the periodic cell, cut midway to the next on each side, and not relaxed again. The program's second, refined self-consistent run was left out.", "structure_found_by": "The clean boundary is the lowest that r²SCAN relaxed after a search on learned potentials. The learned potential PET-MAD relaxed one O atom in each of 209 of the boundary's holes, which gave 121 unlike sites that lie within 4 Å of its plane and beside a disturbed atom. This series takes that potential's three lowest, and others spread evenly over its ranks. This one was number 10 from the lowest, and r²SCAN relaxed it, with no annealing. The guests repeat with the cell.", "tests": "For three lone O and C atoms at such boundaries in Ru and Cu, finer meshes at the boundary changed the segregation energy by at most 0.025 eV (2.5%). A finer sum over k-points, with 15 Å of each crystal in place of 11, changed the added resistance by at most 3% of itself. Thicker grains weren't tested with a guest. Without one, grains about 1.7 times as thick changed the resistance by 7% in MoSi2, by 4% in Cu and by under 2% in seven other conductors. On 15 ordered grain boundaries in 11 conductors, 25 Å of each crystal in the slab changed the resistance by at most 0.5%. As a second code, SIESTA with TBtrans repeated 21 of our smaller general boundaries and faults in PBEsol, on the same structures and by the same formula. Of those, 9 had guests, and all were drawn at random. Our DFT code's whole resistance differed from SIESTA's by a median 0.9%, and by at most 19%.", "lab_check": "We found no usable measurement of what a known amount of an impurity adds to a boundary's resistance. On elemental metals' clean boundaries this method missed its lab check, as in earlier studies, since real polycrystals resisted up to several times as much. These energies haven't been compared with measurements.", "geometry": {"chosen": "At random, from the boundaries with unlike planes on the two sides that fit a small periodic cell, are turned by over 15° and lie over 10° from a symmetric one, leaving out those near Σ3 to Σ11. It stands for a general boundary, but isn't a draw from a real film's.", "lower grain": {"plane": "(1 -4 0)", "along_x": "[0 0 -1]"}, "upper grain": {"plane": "(-10 -2 7)", "along_x": "[-1 -2 -2]"}, "disorientation_deg": 48.9, "that_smallest_equivalent_rotation's_axis_from_the_boundary's_normal_deg": 46, "sigma": 51, "largest_strain_of_either_grain_in_the_plane_percent": 0.0, "r²SCAN_lattice_constants_A": [3.151, 3.151, 3.151]}, "doubts": ["Some of these results are doubtful; see the notes after them."], "guests_per_nm2": 0.81, "segregation_energy_eV": {"r²SCAN": -2.36, "PBEsol": -2.42, "RPBE": -2.25}, "resistance": {"r²SCAN": {"specific_resistance_fOhm_m2": 1.03, "conductance_per_fOhm_m2": 0.5382, "perfect_crystal's_ballistic_conductance_per_fOhm_m2": {"lower grain": 1.24, "upper grain": 1.18}, "percent_of_channels_reflected": {"lower grain": 56.7, "upper grain": 54.5}, "percent_that_must_reflect_for_want_of_a_channel_at_the_same_wavevector_of_this_cell": {"lower grain": 9.0, "upper grain": 4.0}, "change_in_the_resistance_on_every_other_k_point_percent": 0.5}, "PBEsol": {"specific_resistance_fOhm_m2": 0.993, "conductance_per_fOhm_m2": 0.5581, "perfect_crystal's_ballistic_conductance_per_fOhm_m2": {"lower grain": 1.28, "upper grain": 1.22}, "percent_of_channels_reflected": {"lower grain": 56.6, "upper grain": 54.3}, "percent_that_must_reflect_for_want_of_a_channel_at_the_same_wavevector_of_this_cell": {"lower grain": 9.0, "upper grain": 4.0}, "change_in_the_resistance_on_every_other_k_point_percent": 0.5}, "LAK": {"specific_resistance_fOhm_m2": 1.08, "conductance_per_fOhm_m2": 0.5158, "perfect_crystal's_ballistic_conductance_per_fOhm_m2": {"lower grain": 1.2, "upper grain": 1.14}, "percent_of_channels_reflected": {"lower grain": 56.9, "upper grain": 54.8}, "percent_that_must_reflect_for_want_of_a_channel_at_the_same_wavevector_of_this_cell": {"lower grain": 9.0, "upper grain": 4.0}, "change_in_the_resistance_on_every_other_k_point_percent": 0.4}}, "its_range_across_methods_as_percent_of_their_mean": 8.6, "resistivity_that_one_such_boundary_across_a_line_every_10_nm_would_add_uOhm_cm": {"r²SCAN": 10.3, "PBEsol": 9.93, "LAK": 10.8}, "the_clean_boundary": {"r²SCAN_energy_J_m2": 2.24, "specific_resistance_fOhm_m2": {"r²SCAN": 1.02, "PBEsol": 0.982, "LAK": 1.07}}, "added_resistance": {"fOhm_m2": {"r²SCAN": 0.015, "PBEsol": 0.012, "LAK": 0.017}, "as_percent_of_the_clean": {"r²SCAN": 1.4, "PBEsol": 1.2, "LAK": 1.6}, "agreement": "It's within our margin of 1.5% in some of the methods.", "fOhm_m2_on_every_other_k_point": {"r²SCAN": 0.013, "PBEsol": 0.005, "LAK": 0.015}}, "the_boundary": {"about": "In r²SCAN, against the perfect crystal with as many atoms. An atom is disturbed if its dozen or so nearest neighbours lie, as a root mean square, over 0.27 Å from their places on either side. Those counts, the distances and the holes are of the host's atoms alone. A guest's neighbours reach to 1.25 times its shortest bond to another element, allowing for the atoms' sizes.", "guests": [{"height_over_the_boundary's_plane_A": 0.8, "neighbours_A": [["Mo", 2.07], ["Mo", 2.08], ["Mo", 2.09], ["Mo", 2.14], ["Mo", 2.34]], "Voronoi_volume_A3": 11.4, "Bader_charge_e": -1.25}], "the_guest_in_the_bulk": {"sort": "an added atom", "neighbours_A": [["Mo", 1.94], ["Mo", 1.94], ["Mo", 2.12], ["Mo", 2.2], ["Mo", 2.28], ["Mo", 2.42]], "Voronoi_volume_A3": 9.8, "Bader_charge_e": -1.28}, "farthest_that_a_host_atom_moved_A": 0.67, "with_the_guests": {"repeat's_area_A2": 122.8, "excess_volume_A3_per_A2": 0.27, "disturbed_atoms_per_nm2": 37.5, "thickness_of_their_layer_A": 7.7, "change_in_pairs_within_3.8_A_per_nm2": {"Mo–Mo": -12.2}, "shortest_distances_A": {"Mo–Mo": {"here": 2.45, "in_the_bulk": 2.73}}, "roomiest_hole's_distance_to_its_atoms_A": {"here": 2.2, "in_the_bulk": 1.76}}, "clean": {"repeat's_area_A2": 122.8, "excess_volume_A3_per_A2": 0.25, "disturbed_atoms_per_nm2": 34.2, "thickness_of_their_layer_A": 6.2, "change_in_pairs_within_3.8_A_per_nm2": {"Mo–Mo": -9.0}, "shortest_distances_A": {"Mo–Mo": {"here": 2.43, "in_the_bulk": 2.73}}, "roomiest_hole's_distance_to_its_atoms_A": {"here": 2.2, "in_the_bulk": 1.76}}}, "structure": {"repeat_in_the_plane_A": [[9.4523, 0.0, 0.0], [0.0, 12.991, 0.0]], "lower_crystal": {"fills_the_heights_below_A": 0.0, "vectors_A": [[-3.1508, 0.0, 0.0], [0.0, -12.991, 0.0], [1.5754, -4.9671, 0.3821]], "atoms_A": [["Mo", 5.514, 8.979, -0.191]]}, "atoms_between_A": [["Mo", 3.939, 4.013, 0.182], ["Mo", 7.088, 4.012, 0.19], ["Mo", 0.786, 4.007, 0.195], ["Mo", 8.664, 12.037, 0.571], ["Mo", 2.363, 12.036, 0.576], ["Mo", 5.513, 12.034, 0.579], ["Mo", 0.788, 7.072, 0.941], ["Mo", 3.939, 7.072, 0.949], ["Mo", 7.089, 7.065, 0.967], ["Mo", 2.366, 2.099, 1.335], ["Mo", 5.516, 2.099, 1.344], ["Mo", 8.666, 2.095, 1.352], ["Mo", 0.784, 10.13, 1.707], ["Mo", 3.934, 10.128, 1.711], ["Mo", 7.083, 10.123, 1.726], ["Mo", 2.366, 5.164, 2.078], ["Mo", 5.516, 5.157, 2.11], ["Mo", 8.664, 5.157, 2.115], ["Mo", 3.939, 0.185, 2.488], ["Mo", 7.09, 0.188, 2.489], ["Mo", 0.783, 0.188, 2.495], ["Mo", 8.664, 8.22, 2.859], ["Mo", 2.366, 8.224, 2.866], ["Mo", 5.515, 8.211, 2.892], ["Mo", 3.944, 3.252, 3.236], ["Mo", 7.094, 3.252, 3.246], ["Mo", 0.782, 3.243, 3.257], ["Mo", 8.658, 11.283, 3.614], ["Mo", 2.357, 11.282, 3.645], ["Mo", 5.505, 11.274, 3.646], ["Mo", 0.782, 6.315, 3.971], ["Mo", 3.948, 6.31, 4.002], ["Mo", 7.091, 6.301, 4.049], ["Mo", 5.519, 1.332, 4.386], ["Mo", 2.351, 1.343, 4.387], ["Mo", 8.672, 1.311, 4.428], ["Mo", 0.788, 9.377, 4.731], ["Mo", 3.928, 9.374, 4.761], ["Mo", 7.059, 9.359, 4.772], ["Mo", 2.373, 4.412, 5.06], ["Mo", 5.526, 4.415, 5.168], ["Mo", 8.657, 4.39, 5.174], ["Mo", 7.071, 12.437, 5.55], ["Mo", 3.948, 12.413, 5.558], ["Mo", 0.79, 12.43, 5.57], ["Mo", 2.39, 7.463, 5.886], ["Mo", 8.647, 7.46, 5.9], ["Mo", 5.541, 7.418, 6.016], ["Mo", 7.088, 2.455, 6.221], ["Mo", 3.973, 2.466, 6.233], ["Mo", 0.702, 2.482, 6.343], ["Mo", 8.609, 10.515, 6.549], ["Mo", 5.39, 10.499, 6.7], ["Mo", 2.317, 10.603, 6.779], ["Mo", 0.818, 5.624, 6.931], ["Mo", 3.966, 5.572, 7.053], ["Mo", 7.16, 5.497, 7.22], ["Mo", 2.519, 0.622, 7.398], ["Mo", 5.533, 0.637, 7.533], ["Mo", 8.767, 0.446, 7.613], ["Mo", 0.847, 8.59, 7.674], ["Mo", 3.918, 8.564, 7.745], ["Mo", 7.052, 8.649, 7.849], ["Mo", 2.408, 3.653, 7.872], ["Mo", 5.431, 3.602, 8.151], ["Mo", 6.805, 11.573, 8.45], ["Mo", 7.887, 2.671, 8.71], ["Mo", 8.786, 7.042, 8.953], ["Mo", 9.081, 10.447, 9.094], ["Mo", 2.329, 6.741, 9.158], ["Mo", 0.245, 4.575, 9.242], ["Mo", 1.008, 2.004, 9.366], ["Mo", 5.665, 6.553, 9.37], ["Mo", 1.601, 12.343, 9.404], ["Mo", 2.235, 9.836, 9.587], ["Mo", 3.764, 1.741, 9.732], ["O", 4.046, 7.793, 9.737], ["Mo", 4.248, 12.14, 9.754], ["Mo", 3.312, 4.453, 9.998], ["Mo", 5.046, 9.591, 10.003], ["Mo", 6.372, 1.292, 10.386], ["Mo", 5.925, 4.059, 10.559], ["Mo", 7.466, 8.967, 10.748], ["Mo", 7.004, 11.692, 10.885], ["Mo", 7.831, 6.173, 11.049], ["Mo", 8.991, 0.881, 11.161], ["Mo", 8.451, 3.521, 11.193], ["Mo", 0.612, 8.503, 11.29], ["Mo", 0.155, 11.25, 11.432], ["Mo", 1.099, 5.881, 11.503], ["Mo", 1.655, 3.191, 11.72], ["Mo", 2.225, 0.553, 11.784], ["Mo", 2.783, 10.863, 11.895], ["Mo", 3.282, 8.152, 11.918], ["Mo", 3.779, 5.535, 12.222], ["Mo", 4.311, 2.8, 12.329], ["Mo", 4.813, 0.186, 12.361], ["Mo", 5.348, 10.483, 12.517], ["Mo", 5.859, 7.822, 12.628], ["Mo", 6.379, 5.124, 12.91], ["Mo", 6.91, 2.414, 12.989], ["Mo", 7.453, 12.791, 13.13], ["Mo", 8.01, 10.057, 13.225], ["Mo", 8.514, 7.416, 13.323], ["Mo", 9.036, 4.725, 13.51], ["Mo", 0.117, 2.043, 13.621], ["Mo", 0.651, 12.38, 13.735], ["Mo", 1.187, 9.67, 13.808], ["Mo", 1.678, 7.041, 13.917], ["Mo", 2.205, 4.361, 14.092], ["Mo", 2.736, 1.679, 14.229], ["Mo", 3.266, 11.995, 14.326], ["Mo", 3.776, 9.315, 14.428], ["Mo", 4.29, 6.67, 14.578], ["Mo", 4.822, 3.975, 14.751], ["Mo", 5.343, 1.296, 14.877], ["Mo", 5.87, 11.618, 14.968], ["Mo", 6.395, 8.944, 15.075], ["Mo", 6.931, 6.276, 15.239], ["Mo", 7.459, 3.579, 15.398], ["Mo", 7.985, 0.914, 15.52], ["Mo", 8.514, 11.225, 15.62], ["Mo", 9.047, 8.555, 15.736], ["Mo", 0.116, 5.882, 15.877], ["Mo", 0.635, 3.206, 16.038], ["Mo", 1.164, 0.533, 16.149], ["Mo", 1.69, 10.849, 16.253], ["Mo", 2.215, 8.179, 16.372], ["Mo", 2.732, 5.504, 16.513]], "upper_crystal": {"fills_the_heights_above_A": 16.577, "vectors_A": [[9.4523, 0.0, 0.0], [0.0, 12.991, 0.0], [0.5251, -2.6746, 0.1274]], "atoms_A": [["Mo", 2.732, 5.504, 16.513]]}}, "notes_on_the_results": {"doubts": ["The host has changed its form, which the added resistance includes. With the guests taken out again, r²SCAN relaxes it to 0.06 eV a repeat above the clean form, where it has 1.04 fΩ m² against the clean form's 1.02."]}, "run_times": ["relaxations of the guest in the boundary's holes, on the learned potential PET-MAD (257 atoms): 922 s on 32 vCPUs (AMD EPYC).", "r²SCAN relaxation of the boundary with its guest, in our DFT code (257 atoms): 20 s on one H200.", "r²SCAN single points of the grains' perfect crystals, in our DFT code, 2 runs (1 atoms): 8 to 14 s each on one H200.", "r²SCAN relaxation of the clean boundary, in our DFT code (255 atoms): 17 s on one H200.", "relaxations of the guest in the perfect crystal's holes, on the learned potential PET-MAD (145 atoms): 72 s on 32 vCPUs (AMD EPYC).", "r²SCAN relaxation of the guest in the perfect crystal, in our DFT code, 3 runs (144 to 145 atoms): 22 to 33 s each on one H200.", "r²SCAN single point of the perfect supercell, in our DFT code, 2 runs (144 atoms): 8 to 79 s each on one H200.", "r²SCAN single point of the guest in the perfect crystal, in our DFT code (145 atoms): 90 s on one H200.", "PBEsol relaxation of the bulk, in our DFT code (1 atoms): 7 s on 16 vCPUs (AMD EPYC).", "PBEsol single point of the guest in the perfect crystal, in our DFT code (145 atoms): 57 s on one H200.", "PBEsol single point of the perfect supercell, in our DFT code (144 atoms): 38 s on one H200.", "RPBE relaxation of the bulk, in our DFT code (1 atoms): 9 s on 16 vCPUs (AMD EPYC).", "RPBE single point of the guest in the perfect crystal, in our DFT code (145 atoms): 58 s on one H200.", "RPBE single point of the perfect supercell, in our DFT code (144 atoms): 38 s on one H200.", "r²SCAN single point of the bicrystal with its guests, in our DFT code (257 atoms): 139 s on one H200.", "PBEsol single point of the bicrystal with its guests, in our DFT code (257 atoms): 76 s on one H200.", "PBEsol single points of the grains' perfect crystals, in our DFT code (1 atoms): 10 s on one H200.", "RPBE single point of the bicrystal with its guests, in our DFT code (257 atoms): 83 s on one H200.", "RPBE single points of the grains' perfect crystals, in our DFT code (1 atoms): 11 s on one H200.", "r²SCAN single point of the bicrystal, in our DFT code (255 atoms): 132 s on one H200.", "PBEsol single point of the bicrystal, in our DFT code (255 atoms): 97 s on one H200.", "RPBE single point of the bicrystal, in our DFT code (255 atoms): 71 s on one H200.", "r²SCAN transmission in our DFT code, 3 runs (363 to 364 atoms): 361 to 380 s each on one H200.", "PBEsol transmission in our DFT code, 2 runs (363 to 364 atoms): 322 to 340 s each on one H200.", "LAK transmission in our DFT code, 2 runs (363 to 364 atoms): 389 to 398 s each on one H200.", "r²SCAN relaxation of the boundary with its guests taken out again, in our DFT code (255 atoms): 20 s on one H200."]}